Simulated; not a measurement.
{"formula": "K2NpTe3", "space_group": "C2/m", "property": "Mössbauer parameters", "of": {"nucleus": "237Np"}, "method": {"name": "r²SCAN+rVV10", "program": "dft", "known_error": "In our tests its isomer shifts missed 6 measured ones by 6 mm/s on average, of a range of 92."}, "notes": ["The parameters are for atoms at rest. They are calculated with harder PAW data than usual. Velocities are for the γ ray of 59.54 keV. The coupling is eQVzz, for the ground level's tabulated quadrupole moment Q of +3886 mb (Stone, IAEA, INDC(NDS)-0833, 2021).", "The isomer shift is against NpAl₂, from the density at the nucleus by a straight line that is fitted to the measured shifts of 6 sites. So few sites, of which only one is in a metal, make the known error itself unsure. The one of Np(VI) was missed by 16 mm/s when it was left out of the fit. We haven't compared this nucleus's calculated couplings with measured ones.", "Spin–orbit coupling is left out, which can move the gradients at and beside Np and Te. In our tests it moved some heavy elements' by next to nothing, and Bi's in Bi₂Se₃ by over half.", "The gradients are those of the magnetic state, whose order, uneven filling of the orbitals or slight distortion can give a site a gradient or an asymmetry that the structure's symmetry forbids.", "The remaining notes are on the crystal's structure and ground state.", "A partly filled 5f shell has several states in r²SCAN, and a calculation can end in one that is up to 0.1 eV per atom above the lowest, with another gap and another ranking of the magnetic orders.", "The ground state's moments on neptunium are the spins alone, without the orbital moments that spin–orbit coupling brings. The real moments on neptunium, and their order, may be quite different, or they may vanish.", "With moments on an open 5f shell, the gap in r²SCAN+rVV10 was typically one to two thirds of HSE06's in our tests, both without spin–orbit coupling, which may narrow them.", "With spin–orbit coupling a gap in r²SCAN+rVV10 is usually too narrow, so it needn't be nearer the real one than the gap without.", "r²SCAN+rVV10 can choose the wrong magnetic order, or give one to a crystal that really has none."], "values": {"sites": {"Np": {"isomer_shift_mm_per_s": 5, "quadrupole_coupling_mm_per_s": null}}}, "structure": {"cell": {"a": 8.027, "b": 13.904, "c": 8.461, "beta": 108.58}, "sites": [["K", "2a", 0, 0, 0], ["K", "2d", 0, 0.5, 0.5], ["K", "4g", 0, 0.3464, 0], ["Np", "4h", 0, 0.168, 0.5], ["Te", "4i", 0.2055, 0, 0.7115], ["Te", "8j", 0.2428, 0.1837, 0.2833]], "relaxed_in": "r²SCAN+rVV10", "starting_structure": "a calculated one from the Alexandria database"}, "ground_state": {"method": "r²SCAN+rVV10", "program": "dft", "energy_above_hull_meV_per_atom": 0, "magnetic_order": "antiferromagnetic"}, "notes_on_the_results": {"notes": ["At Np the calculation gives a quadrupole coupling eQVzz of −1.40 mm/s, from Vzz = −0.72 at 49° to its shortest bond (to Te) and η = 0.13, with Vzz in 10²¹ V/m².", "No quadrupole coupling is given as a value, since the f shell may be partly filled, and this calculation can't be relied on for which of its orbitals are filled.", "No hyperfine field is given, since at Np it usually comes mostly from the 5f electrons' orbital moment, which needs spin–orbit coupling."]}, "run_times": {"this_property": ["r²SCAN+rVV10 single point with electric field gradients (12 atoms, 100 k-points, spin-polarised, 800 eV cutoff): 9.5 min on 32 vCPUs (Intel Xeon)."]}}